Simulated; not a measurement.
{"formula": "Pd2Sb", "space_group": "Cmc2_1", "property": "orbital make-up of the electronic states", "method": {"name": "r²SCAN, with Löwdin's projections of the states", "program": "our DFT code", "known_error": "In our tests on 61 crystals, our DFT code and VASP agreed within 0.05 eV on a centre and 1 point on a share nine times in ten, but another choice of orbitals often changes a share by 10 to 60% of itself, and typically moves a centre by 0.1 eV, or by 0.3 for an early metal's d and 0.7 for a metal's p."}, "notes": ["Our DFT code projects the states on free atoms' orbitals, made orthogonal by Löwdin's method, and our own script averages over energy, so counts and shares are approximate.", "A shell's centre is the mean energy of the middle 80% of its filled states, over all its element's atoms, and its marks are the means around their 10% and 90% points. Its count includes its share of the bonds, so a formally empty shell has one too.", "Energies are from the Fermi level, and states are counted down to −12 eV, or −17 for Sb 5s and Sb 5p. A shell may have gaps between its marks, so its centre is a mean and needn't be a level. Weight in a distant band can pull a mark far out, and the centre too.", "Densities of states are of both spins, and are converged to about 5%, except beside narrow peaks and in dips. Those at the Fermi level are averaged over about 0.1 eV, so beside a steep edge they take in its tail.", "The rest of the states lies in shells that aren't named, such as most elements' outer s, or in no orbital, as between the atoms. Most metals' empty p shells aren't projected on, so their neighbours' counts and shares take in part of that weight.", "These states are calculated without spin–orbit coupling, which would split Sb 5p."], "structure": {"cell": {"a": 3.459, "b": 17.542, "c": 6.958}, "sites": [["Pd", "4a", 0, 0.0384, 0], ["Pd", "4a", 0, 0.1752, 0.3969], ["Pd", "4a", 0, 0.3298, 0.5506], ["Pd", "4a", 0, 0.4135, 0.1772], ["Sb", "4a", 0, 0.2048, 0.7768], ["Sb", "4a", 0, 0.4426, 0.806]], "relaxed_in": "r²SCAN", "starting_structure": "a calculated one from the Materials Project"}, "values": {"filled_shells": {"Pd 4d": {"electrons_per_atom": 9.4, "centre_eV": -3.17, "lower_mark_eV": -5.2, "upper_mark_eV": -1.6}, "Sb 5s": {"electrons_per_atom": 1.6, "centre_eV": -10.17, "lower_mark_eV": -11.6, "upper_mark_eV": -3.0}, "Sb 5p": {"electrons_per_atom": 3.3, "centre_eV": -4.32, "lower_mark_eV": -6.4, "upper_mark_eV": -0.8}}, "states_at_the_fermi_level_per_eV_per_atom": 0.24, "mean_states_per_eV_per_atom_in_ranges_from_the_fermi_level": {"−1.5 to 0 eV": 0.49, "−0.3 to 0 eV": 0.29, "0 to 0.3 eV": 0.21, "0 to 1.5 eV": 0.34}, "shares_at_the_fermi_level_percent": {"Pd 4d": 43, "Sb 5p": 39, "Sb 5s": 8, "the rest": 10}, "states_at_the_fermi_level_per_eV_per_atom_of_its_element": {"Pd 4d": 0.15, "Sb 5s": 0.054, "Sb 5p": 0.28}}, "ground_state": {"method": "r²SCAN", "program": "our DFT code", "energy_above_hull_meV_per_atom": 0, "magnetic_order": "none"}, "notes_on_the_results": {"notes": ["Within 1.5 eV of the Fermi level the density of states, per eV and atom and averaged over about 0.1 eV, is highest (0.88) at the lower end of that range. Within 1.5 eV of the Fermi level it is lowest (0.18) at +0.25 eV.", "The remaining notes are on the crystal's structure and ground state.", "An estimate puts this formula's other structure higher. It rests on a stored DFT result in ABINIT's r²SCAN, shifted by a fit to the scale of our DFT code's r²SCAN. Only the shift depends on a structure that a learned potential relaxed."]}, "run_times": {"this_property": ["Our DFT code, r²SCAN single point with density of states (12 atoms, 605 k-points, 3,610-point k-mesh for the density of states): 2.3 min on 16 vCPUs (AMD EPYC)."]}}